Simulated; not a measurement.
{"formula": "Na3CeBi3Se8", "space_group": "R-3m", "property": "orbital make-up of the electronic states", "method": {"name": "r²SCAN+rVV10, with Löwdin's projections of the states", "program": "our DFT code", "known_error": "In our tests on 61 crystals, our DFT code and VASP agreed within 0.05 eV on a centre and 1 point on a share nine times in ten, but another choice of orbitals often changes a share by 10 to 60% of itself, and typically moves a centre by 0.1 eV, or by 0.3 for an early metal's d and 0.7 for a metal's p."}, "notes": ["Our DFT code projects the states on free atoms' orbitals, made orthogonal by Löwdin's method, and our own script averages over energy, so counts and shares are approximate.", "A shell's centre is the mean energy of the middle 80% of its filled states, over all its element's atoms, and its marks are the means around their 10% and 90% points. Its count includes its share of the bonds, so a formally empty shell has one too.", "Energies are from the valence-band top, and states are counted down to −12 eV, or −17 for Ce 5d, Bi 6s, Bi 6p and Se 4p. A shell may have gaps between its marks, so its centre is a mean and needn't be a level. Weight in a distant band can pull a mark far out, and the centre too.", "The shares of the highest filled and the lowest empty state are means over any states that are degenerate with them. Those within 0.3 eV can differ, since a flatter band nearby can outweigh that state.", "The rest of the states lies in shells that aren't named, such as most elements' outer s, or in no orbital, as between the atoms. Most metals' empty p shells aren't projected on, so their neighbours' counts and shares take in part of that weight.", "The d shell of Ce is wide enough to take in part of the neighbours' states, so its weight in the filled states can be too high.", "These states are calculated without spin–orbit coupling, which would split Bi 6p, Ce 4f and Se 4p.", "The remaining notes are on the crystal's structure and ground state.", "r²SCAN leaves the 4f electron of trivalent Ce at the Fermi level, which can make an insulator a metal. A partly filled 4f shell has several states in r²SCAN, and a calculation can end in one that is up to 0.1 eV per atom above the lowest."], "caution": "The crystal's structure or ground state is in some doubt; see the notes after the results.", "structure": {"cell": {"a": 8.362, "c": 20.835}, "sites": [["Na", "9d", 0.5, 0, 0.5], ["Ce", "3a", 0, 0, 0], ["Bi", "9e", 0.5, 0, 0], ["Se", "6c", 0, 0, 0.2521], ["Se", "18h", 0.1629, 0.8371, 0.0781]], "relaxed_in": "r²SCAN+rVV10", "starting_structure": "a calculated one from the Alexandria database"}, "values": {"filled_shells": {"Ce 5d": {"electrons_per_atom": 2.1, "centre_eV": null, "lower_mark_eV": null, "upper_mark_eV": -0.8}, "Ce 4f": {"electrons_per_atom": 1.0, "centre_eV": -0.57, "lower_mark_eV": -1.5, "upper_mark_eV": -0.2}, "Bi 6s": {"electrons_per_atom": 2.0, "centre_eV": -9.77, "lower_mark_eV": -13.0, "upper_mark_eV": -2.9}, "Bi 6p": {"electrons_per_atom": 2.2, "centre_eV": null, "lower_mark_eV": null, "upper_mark_eV": -1.9}, "Se 4p": {"electrons_per_atom": 4.7, "centre_eV": -1.57, "lower_mark_eV": -3.5, "upper_mark_eV": -0.4}}, "shares_within_0.3_eV_of_the_valence_band_top_percent": {"Se 4p": 79, "Bi 6s": 11, "Ce 4f": 6, "Ce 5d": 2, "Bi 6p": 1, "the rest": 2}, "shares_within_0.3_eV_of_the_conduction_band_bottom_percent": {"Ce 4f": 97, "Se 4p": 2, "Bi 6p": 1}, "shares_of_the_highest_filled_state_percent": {"Se 4p": 79, "Bi 6s": 11, "Ce 4f": 8, "the rest": 1}, "shares_of_the_lowest_empty_state_percent": {"Ce 4f": 98, "Bi 6p": 1, "Se 4p": 1, "the rest": 1}}, "ground_state": {"method": "r²SCAN+rVV10", "program": "our DFT code", "energy_above_hull_meV_per_atom": 40, "magnetic_order": "none"}, "notes_on_the_results": {"notes": ["Part of Ce 5d lies far down, among the s bands, which pull its lower mark down to −11.8 eV, and can pull its centre too, which comes out at −2.97 eV, so neither is given as a value.", "Part of Bi 6p lies far down, among the s bands, which pull its lower mark down to −10.2 eV, and can pull its centre too, which comes out at −3.58 eV, so neither is given as a value.", "The remaining notes are on the crystal's structure and ground state.", "Spin–orbit coupling narrows the gap in r²SCAN+rVV10 little, if at all. In our tests on such compounds of Pb, Bi or Po, that gap was typically 20 to 30% narrower than HSE06's, which may itself be too wide.", "Its Ce comes out tetravalent, with no moment, which is doubtful in a compound without N, O, F or Cl: in our tests Ce was trivalent in all 30 such compounds that had a gap and a measured structure, though most of their formulas ask for that. So the real crystal, if it exists, may have moments on Ce, and then a narrower gap or none, whatever the method's usual error."]}, "run_times": {"this_property": ["Our DFT code, r²SCAN+rVV10 single point with density of states (15 atoms, 4×4×4 k-mesh, 8×8×8 k-mesh for the density of states): 44 s on 16 vCPUs (Intel Xeon)."]}}